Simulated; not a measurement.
{"formula": "CeGdSe4S2", "space_group": "Amm2", "property": "orbital make-up of the electronic states", "method": {"name": "r²SCAN+rVV10, with Löwdin's projections of the states", "program": "our DFT code", "known_error": "In our tests on 61 crystals, our DFT code and VASP agreed within 0.05 eV on a centre and 1 point on a share nine times in ten, but another choice of orbitals often changes a share by 10 to 60% of itself, and typically moves a centre by 0.1 eV, or by 0.3 for an early metal's d and 0.7 for a metal's p."}, "notes": ["Our DFT code projects the states on free atoms' orbitals, made orthogonal by Löwdin's method, and our own script averages over energy, so counts and shares are approximate.", "A shell's centre is the mean energy of the middle 80% of its filled states, over all its element's atoms, and its marks are the means around their 10% and 90% points. Its count includes its share of the bonds, so a formally empty shell has one too.", "r²SCAN puts Gd's filled 4f states about 3 eV too high, and its empty ones too low.", "Energies are from the Fermi level, and states are counted down to −12 eV, or −17 for Ce 5d, Gd 5d, Se 4p and S 3p. A shell may have gaps between its marks, so its centre is a mean and needn't be a level. Weight in a distant band can pull a mark far out, and the centre too.", "Densities of states are of both spins, and are converged to about 5%, except beside narrow peaks and in dips. Those at the Fermi level are averaged over about 0.1 eV, so beside a steep edge they take in its tail.", "The rest of the states lies in shells that aren't named, such as most elements' outer s, or in no orbital, as between the atoms. Most metals' empty p shells aren't projected on, so their neighbours' counts and shares take in part of that weight.", "The d shells of Ce and Gd are wide enough to take in part of the neighbours' states, so their weight in the filled states and at the Fermi level can be too high.", "The remaining notes are on the crystal's structure and ground state.", "r²SCAN leaves the 4f electron of trivalent Ce at the Fermi level, which can make an insulator a metal. A partly filled 4f shell has several states in r²SCAN, and a calculation can end in one that is up to 0.1 eV per atom above the lowest.", "r²SCAN+rVV10 can give a metal moments that are too large, or that the real one lacks, and can choose the wrong order."], "caution": "The crystal's structure or ground state is in some doubt; see the notes after the results.", "values": {"filled_shells": {"Ce 5d": {"electrons_per_atom": 2.1, "centre_eV": null, "lower_mark_eV": null, "upper_mark_eV": -1.6}, "Ce 4f": {"electrons_per_atom": 1.2, "centre_eV": -0.74, "lower_mark_eV": -2.8, "upper_mark_eV": -0.1}, "Gd 5d": {"electrons_per_atom": 1.9, "centre_eV": null, "lower_mark_eV": null, "upper_mark_eV": -1.5}, "Gd 4f": {"electrons_per_atom": 7.1, "centre_eV": -5.12, "lower_mark_eV": -5.2, "upper_mark_eV": -5.0}, "Se 4p": {"electrons_per_atom": 4.1, "centre_eV": -3.25, "lower_mark_eV": null, "upper_mark_eV": -1.1}, "S 3p": {"electrons_per_atom": 4.6, "centre_eV": -3.08, "lower_mark_eV": -4.5, "upper_mark_eV": -1.7}}, "states_at_the_fermi_level_per_eV_per_atom": 0.37, "mean_states_per_eV_per_atom_in_ranges_from_the_fermi_level": {"−1.5 to 0 eV": 0.39, "−0.3 to 0 eV": 0.43, "0 to 0.3 eV": 0.27, "0 to 1.5 eV": 1.09}, "shares_at_the_fermi_level_percent": {"Ce 4f": 59, "Se 4p": 33, "Ce 5d": 2, "S 3p": 1, "Gd 5d": 1, "the rest": 4}, "states_at_the_fermi_level_per_eV_per_atom_of_its_element": {"Ce 5d": 0.056, "Ce 4f": 1.75, "Gd 5d": 0.02, "Gd 4f": 0.009, "Se 4p": 0.24, "S 3p": 0.021}}, "structure": {"cell": {"a": 3.902, "b": 3.911, "c": 23.746}, "sites": [["Ce", "2a", 0, 0, 0], ["Gd", "2b", 0.5, 0, 0.3481], ["Se", "2a", 0, 0, 0.248], ["Se", "2a", 0, 0, 0.6004], ["Se", "2b", 0.5, 0, 0.1005], ["Se", "2b", 0.5, 0, 0.7482], ["S", "2a", 0, 0, 0.8786], ["S", "2b", 0.5, 0, 0.4693]], "relaxed_in": "r²SCAN+rVV10", "starting_structure": "a calculated one from the Open Quantum Materials Database"}, "ground_state": {"method": "r²SCAN+rVV10", "program": "our DFT code", "energy_above_hull_meV_per_atom": 1, "magnetic_order": "ferromagnetic", "kind_of_order_is_decided_in_this_method": false}, "notes_on_the_results": {"notes": ["Part of Ce 5d lies far down, among the s bands, which pull its lower mark down to −12.8 eV, and can pull its centre too, which comes out at −4.35 eV, so neither is given as a value.", "Part of Gd 5d lies far down, among the s bands, which pull its lower mark down to −12.7 eV, and can pull its centre too, which comes out at −4.21 eV, so neither is given as a value.", "Part of Se 4p lies far down, among the s bands, which pull its lower mark down to −6.4 eV, so that isn't given as a value.", "Within 1.5 eV of the Fermi level the density of states, per eV and atom and averaged over about 0.1 eV, is highest (2.56) at +1.35 eV. Within 1.5 eV of the Fermi level it is lowest (0.20) at −0.60 eV.", "These states are calculated without spin–orbit coupling, which would split Ce 4f, Gd 4f and Se 4p.", "The remaining notes are on the crystal's structure and ground state.", "The magnetic order is undecided, since the lowest states are too close to rank with confidence."]}, "run_times": {"this_property": ["Our DFT code, r²SCAN+rVV10 single point with density of states (8 atoms, 9×9×9 k-mesh, 17×17×17 k-mesh for the density of states, spin-polarised): 2.6 min on 16 vCPUs (AMD EPYC)."]}}